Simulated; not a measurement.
{"subject": "A step of wet etching: the Si–N bond of Si(OH)₃–NH₂, attacked in water by water, helped by H₂SO₄, with 3 further water molecules", "context": "The cluster is a free molecule that stands for one site of silicon nitride, with no lattice to hold it. The etchant is met in hot sulfuric acid. Clusters and etchants are crossed systematically, so this needn't be a workable etch, and one step's rate isn't a film's etch rate.", "cluster_smiles": "O[Si:1](O)(O)[NH2:2]", "etchant_smiles": "[OH2:3].OS(O)(=O)=O", "numbered_atoms": "1 is the centre, 2 leaves it, and 3 or an atom like it attacks. Protons on N, O, S and halogens are free to move, so the names are of the starting forms.", "total_charge": 0, "method": {"search": "A learned potential (OrbMol-v2), with a correction for the solvent that we fitted to DFT, searched at random for the complexes, intermediates and saddles, with protons passing directly or by way of the other molecules. It kept only paths on which the named etchant breaks the named bond, though a water may bind the centre too, and which leave the cluster's other bonds whole. So an attack by another of the molecules, on another bond or on a capping group may be faster. Most of that search ran on a quicker network that we taught to copy the potential, which then refined the lowest. All structures are closed shells, so no path by way of radicals, or of the solid's own electrons and holes, was searched.", "structures_and_vibrations": "B3LYP-D4 in PySCF, in a C-PCM continuum of water with SMD's radii (but at least 2 Å for metals), then converged the lowest candidates, followed each saddle downhill to both its ends by relaxations in short steps, and gave the vibrations, by differences of its forces. Its basis is def2-SVP on H to F, and def2-TZVP on heavier atoms without the main groups' f functions, with diffuse functions on N, chalcogens and halogens. Every structure, vibration and energy here is from DFT or beyond. ", "energies": "Final energies are single points by PySCF, in the def2-TZVPD basis with density fitting, in SMD's continuum of water at 25 °C, with SMD18's radii for Br and I and at least 2 Å for each metal. Elements past Kr have def2's scalar-relativistic core potentials, and there is no other relativity, no spin–orbit coupling and no counterpoise correction. The second continuum is C-PCM, with 1.2 times the van der Waals radii (1.32 Å for H, and at least 2.4 Å for metals) and no surface tensions. The values in a vacuum are on the same structures. There most ions with two or more negative charges don't bind their last electrons, which only the basis holds in. CCSD(T) is a composite estimate of its basis limit in a vacuum, with ωB97M-V's solvation energy added: Hartree–Fock in quadruple zeta, MP2's correlation extrapolated from triple and quadruple zeta (both by PySCF), and Psi4's DLPNO-CCSD(T) less its local MP2 in triple zeta, with its normal cut-offs, but for a tight one on pairs and looser ones on triples. The bases are jun-cc-pV(n+d)Z for H, B to F and Al to Cl, cc-pwCVnZ for the d block, and aug-cc-pwCVnZ less its highest diffuse shell for the heavier p block, with core potentials from Cu on. The d block's outer cores and the heavier p block's d shells are correlated, and other cores are frozen. On 14 small reactions of ours, the local approximation was 0.014 eV (0.6% of their mean size) from canonical CCSD(T) on average, and at most 0.04 eV (3%), and bound every complex a little too weakly.", "charges_and_bond_orders": "Charges, Wiberg's bond orders (both in intrinsic atomic orbitals) and frontier levels are ωB97M-V's in SMD. Atoms are numbered by their lines in that point's own structure, and angles are in degrees.", "free_energies": "A free energy adds to each method's energy the zero-point and thermal terms of a rigid rotor and harmonic oscillator, with Grimme's free-rotor entropy for soft modes, at 1 mol/L. Each state is the lowest arrangement that was found for it, with no symmetry number or entropy of conformers, so values are for one bond. Changes of conformer and of hydrogen bonds, the moves of protons away from an intermediate's centre or within the reactants' and products' complexes, and a metal's uptake of water are all taken to be fast.", "barriers_and_rates": "The barrier is the largest rise in free energy along the path, from the separate reactants, their complex, or any intermediate that is reached before that rise's top. B3LYP-D4, with estimated thermal terms, judges which minima off the path are so reached. But where such a minimum seemed deep enough to raise the barrier, and its way in lay within about 30 kJ/mol of that top, ωB97M-V at 25 °C settles it for all methods. Every method's barrier is along the path that is lowest by ωB97M-V, which needn't be its own lowest. Rates are Eyring's, with no tunnelling or recrossing. The continuum is that of pure water at 25 °C at every temperature, which is a rough stand-in for a hot or concentrated bath, and its own entropy is counted in the energy. Bringing molecules together costs a gas's entropy here, so a barrier from the separate reactants probably grows too fast with temperature, by roughly 15 kJ/mol in 100 K, and these rates give no reliable activation energy."}, "known_errors": "These calculations missed their check against measurements, in every method. On 31 measured rates of molecules in water, ωB97M-V's barriers are 13 kJ/mol (17%) off on average, which is over a hundredfold in rate. It orders 49 of 53 clearly different pairs of molecules' rates rightly, but its differences are about as far off as the measured ones are large. Against 19 etch rates of Si, Ge and their compounds, each taken as one site's barrier, it's 27 kJ/mol (30%) off, and orders only 16 of 21 clear pairs rightly, so it doesn't predict selectivities. Its 22 activation energies are 30 kJ/mol (51%) too low on average. No molecule tested an oxidation, fluoride's attack on Si, or any bond of Si or Ge but Si–O, and nothing tested HfO₂, ZrO₂, a low-k film or any III–V compound but AlN. For Si–N bonds, ωB97M-V's barriers are 38 kJ/mol (40%) too low on average against six etch rates of silicon nitride, and they wrongly make it faster than silica in dilute HF. Water's own path also runs in such a bath, so a barrier above water's doesn't mean that this etchant slows the step. In our own tests, three new searches in place of the one, with an earlier and less thorough way of following them up, moved 102 barriers by 4 kJ/mol (6%) on average, 13 of them by over 10, and by at most 26. Converging and vibrating the structures again in a triple-zeta basis on every atom moved 21 smaller cases' barriers by 1.2 kJ/mol (1.4%) on average, and by at most 4. The forces leave out the grid's response. Adding it, on a finer grid, moved 34 structures' free energies by 0.3 kJ/mol on average (0.4% of a typical barrier), and by at most 3.", "separate_reactants": {"about": "The zero of every level is the cluster alone at 1 mol/L, and the etchant together with its waters at 1 mol/L, each in the continuum. That leaves out the coming together of HSO₄⁻ and H₃O⁺ from a dilute bath, whose free energy is +13 kJ/mol by ωB97M-V at 1 mol/L, from three waters round each.", "cluster": {"centre": "Si2", "centre's_charge": 1.91, "centre's_neighbours": [{"atoms": "Si2–N1", "group": "NH₂, which leaves", "length_ang": 1.694, "bond_order": 0.83, "charge": -1.07, "hydrogen_bonds_accepted": 0}, {"atoms": "Si2–O3", "group": "OH", "length_ang": 1.649, "bond_order": 0.73, "charge": -0.92, "hydrogen_bonds_accepted": 0, "angle_from_the_leaving_atom": 118}, {"atoms": "Si2–O4", "group": "OH", "length_ang": 1.646, "bond_order": 0.74, "charge": -0.92, "hydrogen_bonds_accepted": 0, "angle_from_the_leaving_atom": 104}, {"atoms": "Si2–O5", "group": "OH", "length_ang": 1.644, "bond_order": 0.73, "charge": -0.92, "hydrogen_bonds_accepted": 0, "angle_from_the_leaving_atom": 111}], "highest_filled_eV": -10.012, "lowest_empty_eV": 0.642}, "etchant_with_its_waters": {"molecules": "HSO₄⁻ + H₃O⁺ + 3 H₂O", "highest_filled_eV": -10.392}}, "mechanism": "associative: the centre takes a new group, and the bond breaks afterwards", "lowest_path_found": [{"point": "the reactants' complex", "molecules": "SiH₆NO₃⁺ + HSO₄⁻ + 4 H₂O", "free_energy_at_25_C_kJ_per_mol": {"ωB97M-V": -24.2, "PBE0-D3(BJ)": -31.4, "r²SCAN-D4": -30.2, "LC-ωPBE-D3(BJ)": -24.4, "ωB97M-V in C-PCM": -36.1}, "energy_without_thermal_terms_by_ωB97M-V_kJ_per_mol": -88.0, "centre": "Si2", "centre's_charge": 1.95, "centre's_neighbours": [{"atoms": "Si2–N5", "group": "NH₃, which leaves", "length_ang": 1.819, "bond_order": 0.55, "charge": -0.83, "hydrogen_bonds_accepted": 0}, {"atoms": "Si2–O1", "group": "OH", "length_ang": 1.607, "bond_order": 0.83, "charge": -0.92, "hydrogen_bonds_accepted": 0, "angle_from_the_leaving_atom": 108}, {"atoms": "Si2–O3", "group": "OH", "length_ang": 1.62, "bond_order": 0.79, "charge": -0.9, "hydrogen_bonds_accepted": 0, "angle_from_the_leaving_atom": 107}, {"atoms": "Si2–O4", "group": "OH", "length_ang": 1.615, "bond_order": 0.79, "charge": -0.91, "hydrogen_bonds_accepted": 1, "angle_from_the_leaving_atom": 106}]}, {"point": "saddle 1", "what": "Between the two ends of its descents, Si2–O14 forms.", "unstable_mode_per_cm": "146i", "that_mode_mostly_changes": ["Si2–O14"], "free_energy_at_25_C_kJ_per_mol": {"ωB97M-V": -11.5, "PBE0-D3(BJ)": -8.7, "r²SCAN-D4": -13.4, "LC-ωPBE-D3(BJ)": -8.7, "ωB97M-V in C-PCM": -20.9}, "energy_without_thermal_terms_by_ωB97M-V_kJ_per_mol": -82.0, "centre": "Si2", "centre's_charge": 1.9, "centre's_neighbours": [{"atoms": "Si2–N5", "group": "NH₃, which leaves", "length_ang": 1.86, "bond_order": 0.52, "charge": -0.78, "hydrogen_bonds_accepted": 0}, {"atoms": "Si2–O1", "group": "OH", "length_ang": 1.616, "bond_order": 0.79, "charge": -0.93, "hydrogen_bonds_accepted": 0, "angle_from_the_leaving_atom": 96}, {"atoms": "Si2–O3", "group": "OH", "length_ang": 1.646, "bond_order": 0.73, "charge": -0.88, "hydrogen_bonds_accepted": 1, "angle_from_the_leaving_atom": 94}, {"atoms": "Si2–O4", "group": "OH", "length_ang": 1.631, "bond_order": 0.78, "charge": -0.9, "hydrogen_bonds_accepted": 0, "angle_from_the_leaving_atom": 96}, {"atoms": "Si2–O14", "group": "OH₂", "length_ang": 2.302, "bond_order": 0.22, "charge": -0.73, "hydrogen_bonds_accepted": 0, "angle_from_the_leaving_atom": 178}]}, {"point": "intermediate 1", "what": "an adduct", "molecules": "SiH₈NO₄⁺ + HSO₄⁻ + 3 H₂O", "free_energy_at_25_C_kJ_per_mol": {"ωB97M-V": -30.8, "PBE0-D3(BJ)": -27.7, "r²SCAN-D4": -33.9, "LC-ωPBE-D3(BJ)": -31.7, "ωB97M-V in C-PCM": -37.3}, "energy_without_thermal_terms_by_ωB97M-V_kJ_per_mol": -99.0, "centre": "Si2", "centre's_charge": 1.87, "centre's_neighbours": [{"atoms": "Si2–N5", "group": "NH₃, which leaves", "length_ang": 1.927, "bond_order": 0.45, "charge": -0.76, "hydrogen_bonds_accepted": 0}, {"atoms": "Si2–O1", "group": "OH", "length_ang": 1.656, "bond_order": 0.73, "charge": -0.91, "hydrogen_bonds_accepted": 0, "angle_from_the_leaving_atom": 88}, {"atoms": "Si2–O3", "group": "OH", "length_ang": 1.649, "bond_order": 0.74, "charge": -0.93, "hydrogen_bonds_accepted": 0, "angle_from_the_leaving_atom": 89}, {"atoms": "Si2–O4", "group": "OH", "length_ang": 1.652, "bond_order": 0.72, "charge": -0.91, "hydrogen_bonds_accepted": 1, "angle_from_the_leaving_atom": 89}, {"atoms": "Si2–O12", "group": "OH₂", "length_ang": 1.899, "bond_order": 0.42, "charge": -0.71, "hydrogen_bonds_accepted": 0, "angle_from_the_leaving_atom": 177}]}, {"point": "saddle 2", "what": "Between the two ends of its descents, H29 moves from O4 to O11.", "unstable_mode_per_cm": "521i", "that_mode_mostly_changes": ["O11–H29", "O4–H29"], "free_energy_at_25_C_kJ_per_mol": {"ωB97M-V": -17.2, "PBE0-D3(BJ)": -23.6, "r²SCAN-D4": -31.2, "LC-ωPBE-D3(BJ)": -23.6, "ωB97M-V in C-PCM": -14.2}, "energy_without_thermal_terms_by_ωB97M-V_kJ_per_mol": -85.8, "centre": "Si2", "centre's_charge": 1.88, "centre's_neighbours": [{"atoms": "Si2–N5", "group": "NH₃, which leaves", "length_ang": 1.957, "bond_order": 0.44, "charge": -0.77, "hydrogen_bonds_accepted": 0}, {"atoms": "Si2–O1", "group": "OH", "length_ang": 1.684, "bond_order": 0.66, "charge": -0.87, "hydrogen_bonds_accepted": 1, "angle_from_the_leaving_atom": 91}, {"atoms": "Si2–O3", "group": "OH", "length_ang": 1.645, "bond_order": 0.75, "charge": -0.93, "hydrogen_bonds_accepted": 0, "angle_from_the_leaving_atom": 88}, {"atoms": "Si2–O4", "group": "OH₂", "length_ang": 1.812, "bond_order": 0.49, "charge": -0.76, "hydrogen_bonds_accepted": 0, "angle_from_the_leaving_atom": 178}, {"atoms": "Si2–O14", "group": "OH", "length_ang": 1.662, "bond_order": 0.73, "charge": -0.92, "hydrogen_bonds_accepted": 0, "angle_from_the_leaving_atom": 86}], "other_changing_bonds": [{"atoms": "O4–H29", "length_ang": 1.17, "bond_order": 0.44}, {"atoms": "O11–H29", "length_ang": 1.237, "bond_order": 0.4}]}, {"point": "intermediate 2", "what": "an adduct", "molecules": "SiH₇NO₄ + HSO₄⁻ + H₃O⁺ + 2 H₂O", "free_energy_at_25_C_kJ_per_mol": {"ωB97M-V": -19.0, "PBE0-D3(BJ)": -21.1, "r²SCAN-D4": -28.6, "LC-ωPBE-D3(BJ)": -21.5, "ωB97M-V in C-PCM": -24.8}, "energy_without_thermal_terms_by_ωB97M-V_kJ_per_mol": -94.1, "centre": "Si2", "centre's_charge": 1.87, "centre's_neighbours": [{"atoms": "Si2–N5", "group": "NH₃, which leaves", "length_ang": 1.985, "bond_order": 0.42, "charge": -0.77, "hydrogen_bonds_accepted": 0}, {"atoms": "Si2–O1", "group": "OH", "length_ang": 1.694, "bond_order": 0.64, "charge": -0.86, "hydrogen_bonds_accepted": 1, "angle_from_the_leaving_atom": 90}, {"atoms": "Si2–O3", "group": "OH", "length_ang": 1.657, "bond_order": 0.73, "charge": -0.93, "hydrogen_bonds_accepted": 0, "angle_from_the_leaving_atom": 86}, {"atoms": "Si2–O4", "group": "OH", "length_ang": 1.671, "bond_order": 0.71, "charge": -0.92, "hydrogen_bonds_accepted": 0, "angle_from_the_leaving_atom": 85}, {"atoms": "Si2–O14", "group": "OH", "length_ang": 1.75, "bond_order": 0.57, "charge": -0.86, "hydrogen_bonds_accepted": 1, "angle_from_the_leaving_atom": 179}]}, {"point": "saddle 3", "what": "Between the two ends of its descents, Si2–N5 breaks and H15 moves from O1 to N5.", "unstable_mode_per_cm": "101i", "that_mode_mostly_changes": ["Si2–N5"], "free_energy_at_25_C_kJ_per_mol": {"ωB97M-V": -3.9, "PBE0-D3(BJ)": -4.8, "r²SCAN-D4": -10.8, "LC-ωPBE-D3(BJ)": -1.7, "ωB97M-V in C-PCM": -13.4}, "energy_without_thermal_terms_by_ωB97M-V_kJ_per_mol": -69.0, "centre": "Si2", "centre's_charge": 1.91, "centre's_neighbours": [{"atoms": "Si2–N5", "group": "NH₃, which leaves", "length_ang": 2.541, "bond_order": 0.19, "charge": -0.82, "hydrogen_bonds_accepted": 0}, {"atoms": "Si2–O1", "group": "OH", "length_ang": 1.655, "bond_order": 0.71, "charge": -0.87, "hydrogen_bonds_accepted": 1, "angle_from_the_leaving_atom": 81}, {"atoms": "Si2–O3", "group": "OH", "length_ang": 1.64, "bond_order": 0.73, "charge": -0.9, "hydrogen_bonds_accepted": 1, "angle_from_the_leaving_atom": 77}, {"atoms": "Si2–O4", "group": "OH", "length_ang": 1.641, "bond_order": 0.76, "charge": -0.9, "hydrogen_bonds_accepted": 0, "angle_from_the_leaving_atom": 83}, {"atoms": "Si2–O14", "group": "OH", "length_ang": 1.683, "bond_order": 0.65, "charge": -0.87, "hydrogen_bonds_accepted": 1, "angle_from_the_leaving_atom": 177}]}, {"point": "the products' complex", "molecules": "SiH₄O₄ + HSO₄⁻ + NH₄⁺ + 3 H₂O", "free_energy_at_25_C_kJ_per_mol": {"ωB97M-V": -81.6, "PBE0-D3(BJ)": -82.6, "r²SCAN-D4": -88.7, "LC-ωPBE-D3(BJ)": -78.9, "ωB97M-V in C-PCM": -95.1}, "energy_without_thermal_terms_by_ωB97M-V_kJ_per_mol": -152.0, "centre": "Si2", "centre's_charge": 1.94, "centre's_neighbours": [{"atoms": "Si2–N5", "group": "NH₄, which leaves", "length_ang": 3.722, "bond_order": 0, "charge": -0.6, "hydrogen_bonds_accepted": 0}, {"atoms": "Si2–O1", "group": "OH", "length_ang": 1.631, "bond_order": 0.76, "charge": -0.93, "hydrogen_bonds_accepted": 1}, {"atoms": "Si2–O3", "group": "OH", "length_ang": 1.632, "bond_order": 0.76, "charge": -0.93, "hydrogen_bonds_accepted": 0}, {"atoms": "Si2–O4", "group": "OH", "length_ang": 1.633, "bond_order": 0.76, "charge": -0.91, "hydrogen_bonds_accepted": 0}, {"atoms": "Si2–O14", "group": "OH", "length_ang": 1.647, "bond_order": 0.72, "charge": -0.9, "hydrogen_bonds_accepted": 1}]}], "barrier": {"at_25_C_kJ_per_mol": {"ωB97M-V": 31.1, "PBE0-D3(BJ)": 31.8, "r²SCAN-D4": 32.2, "LC-ωPBE-D3(BJ)": 34.0, "ωB97M-V in C-PCM": 26.3}, "range_over_the_methods_kJ_per_mol": 7.7, "that_range_as_percent_of_ωB97M-V's_barrier": 25, "by_ωB97M-V_it_runs": "from intermediate 3, a side well that is reached more easily than that top, to saddle 3", "its_parts_by_ωB97M-V_kJ_per_mol": {"energy_in_a_vacuum": 93.3, "the_continuum": -43.6, "zero_point_energy": -14.4, "thermal_enthalpy": 2.8, "minus_T_times_entropy": -7.0}, "the_same_rise_by_the_structures'_B3LYP-D4_kJ_per_mol": 25.4}, "rates": [{"celsius": 25, "barrier_by_ωB97M-V_kJ_per_mol": 31.1, "log10_of_the_rate_per_second_with_1_mol_per_L_of_etchant_with_its_parts_together": {"ωB97M-V": 7.3, "PBE0-D3(BJ)": 7.2, "r²SCAN-D4": 7.1, "LC-ωPBE-D3(BJ)": 6.8, "ωB97M-V in C-PCM": 8.2}}, {"celsius": 80, "barrier_by_ωB97M-V_kJ_per_mol": 30.4, "log10_of_the_rate_per_second_with_1_mol_per_L_of_etchant_with_its_parts_together": {"ωB97M-V": 8.4, "PBE0-D3(BJ)": 8.3, "r²SCAN-D4": 8.2, "LC-ωPBE-D3(BJ)": 8.0, "ωB97M-V in C-PCM": 9.1}}, {"celsius": 160, "barrier_by_ωB97M-V_kJ_per_mol": 29.4, "log10_of_the_rate_per_second_with_1_mol_per_L_of_etchant_with_its_parts_together": {"ωB97M-V": 9.4, "PBE0-D3(BJ)": 9.3, "r²SCAN-D4": 9.3, "LC-ωPBE-D3(BJ)": 9.1, "ωB97M-V in C-PCM": 9.6}}], "other_minima": [{"point": "intermediate 3", "what": "an adduct", "molecules": "SiH₆NSO₇⁻ + H₃O⁺ + 3 H₂O", "free_energy_at_25_C_kJ_per_mol": {"ωB97M-V": -35.0, "PBE0-D3(BJ)": -36.7, "r²SCAN-D4": -43.1, "LC-ωPBE-D3(BJ)": -35.7, "ωB97M-V in C-PCM": -39.6}, "energy_without_thermal_terms_by_ωB97M-V_kJ_per_mol": -118.8, "centre": "Si2", "centre's_charge": 1.86, "centre's_neighbours": [{"atoms": "Si2–N5", "group": "NH₃, which leaves", "length_ang": 1.935, "bond_order": 0.44, "charge": -0.77, "hydrogen_bonds_accepted": 0}, {"atoms": "Si2–O1", "group": "OH", "length_ang": 1.668, "bond_order": 0.7, "charge": -0.89, "hydrogen_bonds_accepted": 1, "angle_from_the_leaving_atom": 88}, {"atoms": "Si2–O3", "group": "OH", "length_ang": 1.656, "bond_order": 0.73, "charge": -0.92, "hydrogen_bonds_accepted": 0, "angle_from_the_leaving_atom": 88}, {"atoms": "Si2–O4", "group": "OH", "length_ang": 1.669, "bond_order": 0.7, "charge": -0.89, "hydrogen_bonds_accepted": 1, "angle_from_the_leaving_atom": 88}, {"atoms": "Si2–O9", "group": "O(S)", "length_ang": 1.831, "bond_order": 0.49, "charge": -0.95, "hydrogen_bonds_accepted": 0, "angle_from_the_leaving_atom": 177}]}], "ways_into_side_wells": [{"from": "the reactants' complex", "to": "intermediate 3", "point": "saddle 4", "what": "Between the two ends of its descents, Si2–O9 forms.", "unstable_mode_per_cm": "130i", "that_mode_mostly_changes": ["Si2–O9"], "free_energy_at_25_C_kJ_per_mol": {"ωB97M-V": -7.8, "PBE0-D3(BJ)": -10.1, "r²SCAN-D4": -15.3, "LC-ωPBE-D3(BJ)": -9.3, "ωB97M-V in C-PCM": -11.8}, "energy_without_thermal_terms_by_ωB97M-V_kJ_per_mol": -82.1, "centre": "Si2", "centre's_charge": 1.89, "centre's_neighbours": [{"atoms": "Si2–N5", "group": "NH₃, which leaves", "length_ang": 1.87, "bond_order": 0.5, "charge": -0.78, "hydrogen_bonds_accepted": 0}, {"atoms": "Si2–O1", "group": "OH", "length_ang": 1.633, "bond_order": 0.76, "charge": -0.91, "hydrogen_bonds_accepted": 1, "angle_from_the_leaving_atom": 96}, {"atoms": "Si2–O3", "group": "OH", "length_ang": 1.636, "bond_order": 0.77, "charge": -0.9, "hydrogen_bonds_accepted": 0, "angle_from_the_leaving_atom": 94}, {"atoms": "Si2–O4", "group": "OH", "length_ang": 1.617, "bond_order": 0.8, "charge": -0.92, "hydrogen_bonds_accepted": 0, "angle_from_the_leaving_atom": 95}, {"atoms": "Si2–O9", "group": "O(S)", "length_ang": 2.325, "bond_order": 0.22, "charge": -0.98, "hydrogen_bonds_accepted": 1, "angle_from_the_leaving_atom": 176}]}], "net_reaction": {"about": "That bond's reaction with the neutral reagent, between separate molecules in the continuum with no explicit water, each at 1 mol/L but for water, which is pure. Against eight measured equilibria, ωB97M-V's net reactions are 28 kJ/mol (109%) too favourable for the four in which HF replaces a borate's OH, and 6 (47%) off on average for the rest.", "smiles": "N[Si](O)(O)O + O >> N + O[Si](O)(O)O", "free_energy_at_25_C_kJ_per_mol": {"ωB97M-V": -44.4, "PBE0-D3(BJ)": -42.2, "r²SCAN-D4": -47.3, "LC-ωPBE-D3(BJ)": -41.1, "CCSD(T)": -44.9, "ωB97M-V in C-PCM": -50.0}, "energy_without_thermal_terms_by_ωB97M-V_kJ_per_mol": -36.4}, "other_saddles_or_held_points": {"about": "These are the structures' own B3LYP-D4 energies, with no thermal terms, above the reactants' complex. None is on the paths above.", "list": [{"between": ["the products' complex", "intermediate 1"], "is_a_saddle": true, "energy_kJ_per_mol": 50.6, "changing_bonds_ang": ["Si–N 2.76"]}]}, "starts_in_the_search": 10055, "doubts": ["Some of these results are doubtful; see the notes after them."], "series": ["Si–NH₂, with NH₂ or OH on the centre, in which what changes is the number of OH groups on the centre", "Si(OH)₃ bound to N, in which what changes is the group that leaves", "M(OH)₃–NH₂, in which what changes is the element M", "Si(OH)₃–NH₂ with each etchant"], "structures_ang": {"the separate cluster": ["N -0.417 1.092 0.897", "Si 0.075 -0.104 -0.197", "O 1.586 -0.743 -0.027", "O -1.065 -1.280 -0.042", "O 0.206 0.508 -1.717", "H -0.840 0.843 1.788", "H 0.068 1.985 0.951", "H 1.810 -1.150 0.822", "H -0.874 -2.156 -0.409", "H -0.549 1.004 -2.066"], "the reactants' complex": ["O -0.600 -0.414 2.737", "Si -1.222 -0.963 1.361", "O -2.368 -2.036 1.762", "O -1.673 0.227 0.367", "N 0.081 -1.877 0.479", "O -0.178 2.563 0.336", "O 0.097 0.139 -3.450", "S -1.073 -0.834 -3.041", "O -2.004 -0.051 -2.205", "O -0.473 -1.934 -2.275", "O -1.657 -1.250 -4.301", "O 1.270 1.450 2.357", "O 2.397 -0.265 0.532", "O 1.369 1.243 -1.549", "H 0.107 0.290 2.702", "H -3.008 -2.354 1.106", "H -1.823 0.095 -0.618", "H 0.238 -2.816 0.867", "H -0.134 -1.990 -0.539", "H -0.638 3.415 0.278", "H 1.818 0.644 -0.908", "H 1.623 1.999 3.074", "H 1.001 -1.372 0.519", "H 0.815 2.059 1.725", "H -0.877 1.872 0.375", "H 2.209 0.359 1.273", "H 3.310 -0.568 0.651", "H 0.805 1.818 -0.981", "H 0.589 0.553 -2.634"], "saddle 1": ["O -0.218 0.484 1.449", "Si -1.628 -0.143 0.968", "O -1.884 -0.514 -0.615", "O -2.914 0.018 1.958", "N -1.245 -1.897 1.453", "O 1.403 -2.303 0.339", "O 1.649 1.047 -2.370", "S 1.189 2.245 -1.460", "O 1.482 1.857 -0.063", "O 1.982 3.370 -1.909", "O -0.256 2.412 -1.655", "O 0.483 -1.175 -1.964", "O 3.091 -0.233 0.859", "O -2.105 2.011 0.309", "H 0.352 1.060 0.881", "H -2.260 0.171 -1.187", "H -3.337 0.885 2.043", "H -0.319 -2.179 1.068", "H -1.182 -2.009 2.471", "H 0.900 -1.656 -1.206", "H 1.884 -3.145 0.338", "H 1.154 0.153 -2.167", "H -1.941 -2.577 1.126", "H -0.424 -0.994 -1.637", "H 2.067 -1.607 0.585", "H 2.615 0.535 0.475", "H 3.920 -0.291 0.361", "H -2.988 2.192 -0.051", "H -1.469 2.281 -0.399"], "intermediate 1": ["O -0.878 -0.850 2.699", "Si 0.084 -0.253 1.491", "O 0.091 1.364 1.163", "O 1.134 -1.208 0.646", "N 1.449 0.031 2.822", "O -3.589 0.525 0.769", "O 1.310 1.114 -2.907", "S -0.234 1.240 -2.612", "O -0.393 2.129 -1.460", "O -0.709 -0.125 -2.286", "O -0.796 1.751 -3.844", "O -1.300 -0.609 0.240", "O 2.775 0.363 -0.934", "O 0.641 -2.486 -1.665", "H -1.733 -1.232 2.456", "H -0.202 1.653 0.272", "H 0.843 -1.747 -0.137", "H 2.302 0.429 2.416", "H 1.145 0.676 3.558", "H -4.244 0.401 0.062", "H -0.007 -3.207 -1.681", "H -1.096 -0.449 -0.727", "H 1.721 -0.841 3.288", "H -2.190 -0.165 0.422", "H -3.498 1.488 0.856", "H 1.858 0.817 -2.089", "H 2.271 -0.209 -0.307", "H 3.054 1.131 -0.410", "H 0.192 -1.732 -2.101"], "saddle 2": ["O -0.076 -1.214 1.746", "Si -1.467 -0.588 1.032", "O -1.710 -0.770 -0.585", "O -0.582 0.983 0.846", "N -2.410 -2.283 1.283", "O 2.226 -0.826 0.548", "O -0.174 0.574 -2.403", "S 0.124 2.028 -2.240", "O 1.564 2.215 -1.965", "O -0.318 2.802 -3.393", "O -0.667 2.502 -1.019", "O 1.656 -1.333 -1.873", "O 2.705 1.668 0.415", "O -2.644 0.086 1.991", "H -0.097 -2.092 2.154", "H -1.186 -0.229 -1.222", "H 0.223 1.128 1.366", "H -1.958 -3.064 0.797", "H -2.509 -2.556 2.267", "H 2.415 0.192 0.565", "H 1.368 -0.987 1.055", "H 2.419 -1.251 -2.466", "H -3.362 -2.221 0.906", "H 1.031 -0.608 -2.134", "H 2.028 -1.061 -0.445", "H 2.256 1.930 -0.432", "H 2.305 2.216 1.108", "H -2.539 1.035 2.155", "H -0.619 1.725 -0.058"], "intermediate 2": ["O -0.147 -1.255 1.778", "Si -1.485 -0.531 1.033", "O -1.736 -0.756 -0.589", "O -2.663 0.146 2.006", "N -2.512 -2.212 1.273", "O 2.144 -0.915 0.610", "O -0.156 0.647 -2.426", "S 0.202 2.072 -2.267", "O 1.606 2.226 -1.873", "O -0.168 2.886 -3.409", "O -0.683 2.609 -1.079", "O 1.576 -1.384 -1.833", "O 2.639 1.586 0.580", "O -0.577 0.947 0.804", "H -0.225 -2.144 2.155", "H -1.215 -0.203 -1.208", "H -2.559 1.099 2.142", "H -2.086 -3.011 0.793", "H -2.638 -2.481 2.255", "H 2.375 0.091 0.641", "H 1.270 -1.048 1.112", "H 2.348 -1.353 -2.418", "H -3.453 -2.109 0.880", "H 0.997 -0.633 -2.111", "H 1.948 -1.131 -0.382", "H 2.285 1.866 -0.300", "H 3.586 1.795 0.560", "H -0.028 1.247 1.543", "H -0.646 1.952 -0.271"], "saddle 3": ["O 0.203 -0.696 1.937", "Si -0.944 0.262 1.226", "O -1.332 -0.076 -0.331", "O -2.117 0.851 2.212", "N -2.303 -1.874 1.434", "O 2.738 -0.658 0.947", "O -0.695 1.598 -2.332", "S 0.477 2.481 -2.330", "O 1.733 1.713 -2.317", "O 0.453 3.505 -3.352", "O 0.424 3.285 -0.964", "O 2.158 -0.730 -1.530", "O -0.015 -2.073 -1.628", "O -0.014 1.649 1.010", "H -0.065 -1.570 2.255", "H -1.099 0.589 -1.028", "H -2.786 0.233 2.536", "H -3.221 -1.699 1.018", "H -1.864 -2.596 0.856", "H 3.165 0.175 1.202", "H 1.852 -0.647 1.387", "H 1.296 -1.297 -1.589", "H -2.472 -2.295 2.352", "H 1.942 0.208 -1.836", "H 2.422 -0.678 -0.530", "H -0.607 -1.473 -1.112", "H 0.045 -2.892 -1.112", "H 0.368 2.049 1.805", "H 0.257 2.655 -0.187"], "the products' complex": ["O -0.702 -0.522 1.986", "Si -1.431 0.726 1.228", "O -2.179 0.289 -0.155", "O -2.655 1.279 2.158", "N -1.308 -2.906 0.422", "O 1.755 -1.121 1.270", "O -0.330 0.393 -2.201", "S 0.435 1.627 -2.472", "O 1.807 1.524 -1.974", "O 0.331 2.080 -3.841", "O -0.283 2.775 -1.631", "O 0.760 -1.924 -1.199", "O 2.296 1.545 0.757", "O -0.341 1.910 0.879", "H -1.264 -2.200 1.180", "H -1.615 0.270 -0.961", "H -2.479 1.474 3.090", "H -0.569 -2.661 -0.279", "H -1.140 -3.843 0.803", "H 2.130 -0.224 1.130", "H 0.259 -0.741 1.771", "H 0.436 -1.102 -1.635", "H -2.234 -2.880 -0.019", "H 1.230 -2.425 -1.883", "H 1.547 -1.448 0.365", "H 2.279 1.605 -0.226", "H 2.961 2.182 1.061", "H 0.635 1.791 1.034", "H -0.329 2.525 -0.657"], "intermediate 3": ["O -0.916 0.865 1.024", "Si -0.668 -0.705 1.528", "O -1.146 -1.198 3.035", "O -0.110 -1.810 0.409", "N -2.459 -1.108 0.917", "O -1.440 1.394 -1.620", "O 2.547 -0.655 0.332", "S 2.233 0.258 1.459", "O 1.006 -0.356 2.182", "O 3.303 0.318 2.435", "O 1.812 1.584 0.971", "O 1.897 -0.142 -2.164", "O -0.453 -1.118 -2.270", "O 1.205 2.254 -1.697", "H -0.123 1.434 1.082", "H -0.467 -1.144 3.724", "H 0.861 -1.848 0.333", "H -3.168 -0.561 1.418", "H -2.587 -0.911 -0.080", "H -1.425 1.257 -0.643", "H 0.228 2.131 -1.739", "H 2.201 -0.377 -1.231", "H -2.698 -2.095 1.056", "H 1.669 0.870 -2.092", "H -2.267 1.859 -1.818", "H -0.952 -0.274 -2.172", "H -0.468 -1.503 -1.364", "H 1.417 2.180 -0.740", "H 0.968 -0.598 -2.274"], "saddle 4": ["O -1.739 0.582 1.050", "Si -1.015 -0.881 1.067", "O -0.328 -1.428 2.448", "O -0.643 -1.565 -0.350", "N -2.586 -1.866 1.310", "O -2.012 1.575 -1.551", "O 2.412 1.814 2.168", "S 1.293 1.725 1.232", "O 0.997 0.274 0.916", "O 0.054 2.322 1.795", "O 1.641 2.404 -0.053", "O 3.065 -1.135 -0.192", "O 1.274 -0.874 -2.152", "O 0.485 1.588 -2.153", "H -1.171 1.348 1.359", "H 0.567 -1.096 2.620", "H 0.074 -1.265 -0.958", "H -3.053 -1.637 2.196", "H -3.272 -1.691 0.566", "H -2.539 0.969 -2.094", "H -0.524 1.566 -1.955", "H 3.866 -0.589 -0.195", "H -2.418 -2.879 1.320", "H 2.401 -0.621 0.328", "H -2.041 1.203 -0.639", "H 2.086 -1.006 -1.591", "H 1.379 -1.414 -2.950", "H 0.949 1.949 -1.299", "H 0.799 0.626 -2.245"]}, "notes_on_the_results": {"doubts": ["By ωB97M-V, the way into intermediate 3 is within 4 kJ/mol of the highest top still to be crossed, so it's uncertain whether that minimum is reached. Without it the barrier is 27 kJ/mol."]}, "run_times": ["search by a learned potential (OrbMol-v2) plus a model of solvation (29 atoms): 974 s on 32 vCPUs (AMD EPYC).", "convergence of saddles, with the descents to their ends, by B3LYP-D4 in C-PCM water, in PySCF, 5 runs (29 atoms): 684 to 1,082 s each on 16 vCPUs (AMD EPYC, Intel Xeon).", "relaxation of the lowest candidates by B3LYP-D4 in C-PCM water, in PySCF, 6 runs (29 atoms): 256 to 732 s each on 16 vCPUs (AMD EPYC, Intel Xeon).", "vibrations by B3LYP-D4 in C-PCM water, in PySCF, 10 runs (29 atoms): 607 to 1,132 s each on 32 vCPUs (AMD EPYC, Intel Xeon).", "def2-TZVPD single points in PySCF, in four functionals in SMD water, and in ωB97M-V also in C-PCM and a vacuum, 11 runs (29 atoms): 672 to 966 s each on 8 vCPUs (AMD EPYC, Intel Xeon).", "search by a learned potential (OrbMol-v2) plus a model of solvation, 4 runs (3 to 10 atoms): 10 to 237 s each on 4 vCPUs (AMD EPYC).", "relaxation of the lowest candidates by B3LYP-D4 in C-PCM water, in PySCF, 4 runs (3 to 10 atoms): 17 to 100 s each on 4 vCPUs (AMD EPYC, Intel Xeon).", "vibrations by B3LYP-D4 in C-PCM water, in PySCF, 4 runs (3 to 10 atoms): 7 to 106 s each on 4 vCPUs (AMD EPYC).", "search by a learned potential (OrbMol-v2) plus a model of solvation, 3 runs (19 atoms): 302 to 861 s each on 16 vCPUs (AMD EPYC, Intel Xeon).", "relaxation of the lowest candidates by B3LYP-D4 in C-PCM water, in PySCF, 5 runs (19 atoms): 45 to 257 s each on 8 vCPUs (AMD EPYC, Intel Xeon).", "vibrations by B3LYP-D4 in C-PCM water, in PySCF, 2 runs (19 atoms): 285 to 289 s each on 16 vCPUs (AMD EPYC).", "def2-TZVPD single points in PySCF, in four functionals in SMD water, and in ωB97M-V also in C-PCM and a vacuum, 6 runs (3 to 19 atoms): 14 to 409 s each on 4 vCPUs (AMD EPYC, Intel Xeon)."]}